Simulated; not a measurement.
{"formula": "La2CuSnO6", "space_group": "P2_1/m", "property": "altermagnetism and spin splitting", "method": {"name": "r²SCAN+U (U = 3 eV on Cu)", "program": "dft", "known_error": "Its classing of a given order agreed with a second analysis for all 137 antiferromagnets in our tests, and r²SCAN overstated the largest splitting by 40% in the one metal that we set against photoemission (Yang et al., arXiv:2405.12575)."}, "notes": ["These values belong to the calculated collinear order, which may well not be the real one, and another order would have others.", "A mean splitting is over a k-mesh with points where symmetry allows no splitting, which in our tests made it typically 5% too low, and can hide most of a small one.", "The remaining notes are on the crystal's structure and ground state.", "In our tests on ten oxides and oxychlorides of divalent Cu, the gap in r²SCAN with a U missed measured ones by 0.4 eV on average, and was from 1.0 too narrow to 0.4 too wide.", "r²SCAN+U can choose the wrong magnetic order, or give one to a crystal that really has none."], "caution": "Some of these results are doubtful; see the notes after them.", "structure": {"cell": {"a": 7.809, "b": 7.81, "c": 8.574, "beta": 91.26}, "sites": [["La", "2e", 0.2112, 0.25, 0.2435], ["La", "2e", 0.2296, 0.25, 0.804], ["La", "2e", 0.7197, 0.25, 0.7883], ["La", "2e", 0.7217, 0.25, 0.2283], ["Cu", "2a", 0, 0, 0], ["Cu", "2b", 0.5, 0, 0], ["Sn", "2c", 0, 0, 0.5], ["Sn", "2d", 0.5, 0, 0.5], ["O", "2e", 0.0742, 0.25, 0.5426], ["O", "2e", 0.4764, 0.25, 0.4172], ["O", "2e", 0.532, 0.25, 0.0111], ["O", "2e", 0.9657, 0.25, 0.9709], ["O", "4f", 0.0502, 0.5525, 0.729], ["O", "4f", 0.2487, 0.5432, 0.4267], ["O", "4f", 0.2505, 0.0348, 0.0384], ["O", "4f", 0.4417, 0.0512, 0.7256]], "relaxed_in": "r²SCAN+U (U = 3 eV on Cu)", "starting_structure": "a calculated one from the Materials Project"}, "values": {"is_altermagnet": true, "largest_spin_moment_within_a_sphere_μB": 0.63, "wave_type": "d", "mean_splitting_in_the_top_1_eV_of_filled_states_eV": 0.011, "mean_splitting_in_the_bottom_1_eV_of_empty_states_eV": 0.004, "largest_splitting_in_those_filled_states_eV": 0.078, "is_clearly_below_other_sorts_of_order": false, "best_other_order_less_best_altermagnet_meV_per_magnetic_atom": 0.0}, "ground_state": {"method": "r²SCAN+U", "program": "dft", "energy_above_hull_meV_per_atom": 15, "magnetic_order": "antiferromagnetic"}, "notes_on_the_results": {"notes": ["In the calculated order, spins are opposed in all of the Cu1–Cu1 pairs at 3.91 Å and in all of the Cu1–Cu2 pairs at 3.90 Å. An element's sites are numbered as they come in the structure. The real crystal's pattern can be another.", "It is an altermagnet, of d-wave type. No translation or inversion takes one spin's atoms to the other's, but a twofold screw rotation does. So the two spins' bands are split, with a sign that changes across two surfaces through Γ. Of the orders that were searched, the best that isn't an altermagnet lies within 0.5 meV per Cu of it, which is too close to rank. That compares the best order of each sort on the structure and k-points of the search's rougher runs, and so leaves out what each gains by relaxing. The two oppose about the same shares of the near pairs of spins, so a list of orders by those shares may show them as one. An order that alternates from cell to cell is no altermagnet. For each of the 7 distinct ways to double the cell, the one that is most like this order was also run, with no atom moved from this order's own relaxed structure. The lowest of those, which alternates across the (001) planes, lies within 0.5 meV per Cu of it, which is too close to rank. The energy that is given for the best other order counts the lowest of the doubled cells too.", "The splittings leave out spin–orbit coupling, and are between each band and the same band of the other spin at its k-point. The largest splitting found in the top 1 eV of the filled states is 0.078 eV, between −0.75 and −0.67 eV from the valence top, at a point near k = (0.5, 0.25, −0.33). Bands are paired in order of energy, which understates a splitting where they cross. Here k is in the reciprocal axes of the conventional cell."]}, "run_times": {"this_property": ["r²SCAN+U single point, 8 runs (spin-polarised): from 54 s (40 atoms, 48 k-points) to 2.3 min (80 atoms, 24 k-points) on 16 vCPUs (AMD EPYC), summing to 14 min."]}}